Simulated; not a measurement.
{"formula": "ScOs2", "space_group": "P6_3/mmc", "property": "relaxed structure and ground state", "method": {"name": "HSEsol", "program": "dft", "in_general": "The crystal is relaxed with density functional theory in a plane-wave PAW code, using HSEsol, a hybrid of PBEsol with a quarter of exact exchange at short range, with spin. DFT starts from a learned potential's guess (PET-MAD or PET-OMat) where that lies near the starting structure, and from the starting structure too where the guess goes far. A few collinear magnetic orders are tried wherever a moment survives, and the relaxation keeps the starting symmetry unless such an order lowers it. All this is at 0 K, for perfectly ordered crystals, without zero-point energy, spin–orbit coupling, a Hubbard U or long-range dispersion forces. Here r²SCAN relaxes each crystal first and searches its magnetic orders. HSEsol then relaxes it again on a coarser k-mesh, and its energy is corrected to the usual mesh by the change that r²SCAN shows between the two. In HSE06, where we tested it, that leaves an error of about 2 meV per atom in an insulator, and up to 20 in a metal. Where both functionals give a crystal no moments and a gap of over 0.15 eV, and r²SCAN shows that the coarser mesh displaces its structure, that is corrected in the same way.", "caveats": ["HSEsol keeps HSE06's screening length, which HSE06's authors chose partly by its agreement with 13 solids' measured band gaps."]}, "notes": ["HSEsol began from r²SCAN's result, and ran on a coarser k-mesh. Its energy is corrected to the usual mesh by the change that r²SCAN shows between the two, which in a metal leaves it uncertain by 5 to 20 meV per atom."], "values": {"volume_Å3_per_atom": 16.07, "density_g_per_cm3": 14.65, "formation_energy_eV_per_atom": -0.377, "band_gap_eV": 0.0, "magnetic_order": "ferromagnetic", "net_spin_moment_μB_per_formula_unit": 0.39, "largest_atomic_spin_moment_μB": 0.2}, "structure": {"cell": {"a": 5.108, "c": 8.534}, "sites": [["Sc", "4f", "1/3", "2/3", 0.0665], ["Os", "2a", 0, 0, 0], ["Os", "6h", 0.8271, 0.6542, 0.25]], "relaxed_in": "HSEsol", "starting_structure": "a calculated one from the Materials Project", "before_relaxation": {"space_group": "P6_3/mmc", "cell": {"a": 5.177, "c": 8.597}, "sites": [["Sc", "4f", "1/3", "2/3", 0.067], ["Os", "2a", 0, 0, 0], ["Os", "6h", 0.8272, 0.6544, 0.25]]}}, "notes_on_the_results": {"notes": ["Relaxed ScOs₂: space group P6_3/mmc, 12 atoms in the primitive cell, 16.07 Å³ per atom, 14.65 g/cm³", "Neighbours: Sc has 12 Os (9 at 3.00 and 3 at 3.05 Å) and 4 Sc (1 at 3.13 and 3 at 3.16 Å). Os1 has 6 Os at 2.63 Å and 6 Sc at 3.00 Å [icosahedron]. Os2 has 6 Os (2 at 2.46, 2 at 2.63 and 2 at 2.65 Å) and 6 Sc (4 at 3.00 and 2 at 3.05 Å) [icosahedron].", "Formation energy: −0.377 eV per atom, from hcp Sc (space group P6_3/mmc, ferromagnetic in the lowest state that our search found in HSEsol, unlike the real metal) and hcp Os (space group P6_3/mmc).", "Magnetism: ferromagnetic, with a net moment of 0.39 μB per formula unit (μ₀M = 0.093 T). The moments within atomic spheres, whose radii are about 0.4 of each atom's shortest bond and so grow with it, are Os1 0.08, Os2 0.20 μB. r²SCAN gives smaller moments or none. These came from a start with parallel high spins in HSEsol, which ended 3 meV per atom below its run from r²SCAN's state, before any atom moved. Opposed spins of that size weren't tried, so they may lie lower.", "r²SCAN had relaxed the crystal to 16.52 Å³ per atom.", "Band gap (HSEsol): none, so it is a metal."]}, "run_times": {"this_calculation": ["r²SCAN single point, 18 runs (12 atoms): from 4 s (75 k-points) to 40 s (196 k-points, spin-polarised, light settings) on 4 vCPUs (AMD EPYC), summing to 5.7 min.", "r²SCAN single point, 6 runs (spin-polarised): from 11 s (12 atoms, 600 k-points) to 28 s (12 atoms, 196 k-points, light settings) on 16 vCPUs, summing to 1.9 min.", "r²SCAN relaxation, 2 runs (12 atoms): 10 s (245 k-points, 6 steps) and 14 s (600 k-points, 4 steps) on 16 vCPUs (AMD EPYC).", "HSEsol single point, 3 runs (12 atoms, 75 k-points): from 2.3 min to 5.1 min (spin-polarised) on 16 vCPUs, summing to 11 min.", "HSEsol relaxation, 2 runs (12 atoms, 75 k-points, 8 steps): 4.6 min and 23 min (spin-polarised) on 16 vCPUs (Intel Xeon).", "Together these used 11 vCPU-hours."]}}